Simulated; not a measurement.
{"formula": "CsNaPaBr6", "space_group": "P-31c", "property": "refractive index and optical absorption", "method": {"name": "r²SCAN+rVV10 by independent particles, moved to HSE06's gap, without excitons, local fields, phonons or spin–orbit coupling", "program": "dft", "known_error": "We have no test on magnets, and in our tests on 54 other crystals with direct gaps over 1.2 eV, it missed the refractive index measured below the gap by 3% on average."}, "notes": ["Spin–orbit coupling, which is left out, splits a partly filled f shell, and may change the gap and this spectrum markedly.", "The onsets share the error of HSE06's gap. We have no test on such magnets, and in our tests on four magnetic dioxides of actinides HSE06 missed the measured gap by 0.3 eV on average.", "The remaining notes are on the crystal's structure and ground state.", "Few compounds of Pa have been made, so a missing competing phase is likelier than usual.", "A partly filled 5f shell has several states in r²SCAN, and a calculation can end in one that is up to 0.1 eV per atom above the lowest, with another gap and another ranking of the magnetic orders.", "r²SCAN puts the filled 5f levels of protactinium too high and the empty ones too low, so the real gap may be much wider than r²SCAN's, as it was by 1.5 to 2 eV in our tests of three dioxides.", "With spin–orbit coupling a gap in r²SCAN+rVV10 is usually too narrow, so it needn't be nearer the real one than the gap without.", "r²SCAN+rVV10 can choose the wrong magnetic order, or give one to a crystal that really has none."], "caution": "Some of these results are doubtful; see the notes after them.", "structure": {"cell": {"a": 7.423, "c": 15.668}, "sites": [["Cs", "2b", 0, 0, 0], ["Na", "2c", "1/3", "2/3", 0.25], ["Pa", "2d", "2/3", "1/3", 0.25], ["Br", "12i", 0.0125, 0.3745, 0.6456]], "relaxed_in": "r²SCAN+rVV10", "starting_structure": "a calculated one from the Alexandria database"}, "values": {"refractive_index_at_long_wavelengths": 1.64, "electronic_permittivity": 2.68, "refractive_index_at_589_nm": 1.66, "birefringence_at_long_wavelengths": 0.0, "birefringence_at_589_nm": 0.0, "abbe_number": 39, "onset_of_direct_absorption_at_1_per_μm_eV": 4.77, "onset_above_band_gap_eV": 1.38, "onset_of_direct_absorption_at_10_per_μm_eV": 5.91, "direct_absorption_at_589_nm_per_μm": 0, "efficiency_of_an_ideal_solar_cell_0.5_μm_thick_by_direct_absorption_percent": 0.1}, "ground_state": {"method": "r²SCAN+rVV10", "program": "dft", "energy_above_hull_meV_per_atom": 48, "magnetic_order": "ferromagnetic", "kind_of_order_is_decided_in_this_method": false}, "notes_on_the_results": {"notes": ["Every transition is moved up by 2.12 eV, which makes the least direct gap 3.39 eV, as in HSE06. That is also its band gap.", "The transition across r²SCAN+rVV10's least direct gap, at Γ, is forbidden or nearly so: its Kane energy 2|p|²/m is under 0.01 eV. The first transition at that point whose mean Kane energy is 1 eV or more lies 2.95 eV higher.", "Direct absorption that is under 1 per μm, but can still matter in a thick piece, begins at the least direct gap of 3.39 eV.", "The polarisations' onsets lie close together: their spread, from where one reaches 1 per μm to where all do, is 0.03 eV.", "Up to 10 eV, the mean ε₂, smoothed by 0.1 eV, has peaks of 0.33 at 4.9 eV, 0.80 at 6.0 eV, 1.9 at 6.4 eV and 4.6 at 7.9 eV.", "The shift exceeds the gap that it corrects, so the strength of the absorption near the edge is uncertain. Where that absorption is strong, the index is uncertain too, even at long wavelengths. In a magnet one shift for all transitions is crude, and those within an ion's own shell, which colour many such crystals, are missing. With Pa, spin–orbit coupling could lower the edge by anything from almost nothing to about 1.2 eV, and no value from this spectrum is corrected for that. If p, d or f levels of Pa form a band edge, spin–orbit coupling mixes them, which can brighten a weak or forbidden transition, though not one that parity forbids. r²SCAN+rVV10 misplaces the f levels of Pa, so the transitions from or to them are unreliable.", "The remaining notes are on the crystal's structure and ground state.", "The ground state's moments on protactinium are the spins alone, without the orbital moments that spin–orbit coupling brings. The real moments on protactinium, and their order, may be quite different, or they may vanish.", "The magnetic order is undecided, since the lowest states are too close to rank with confidence. The spins lie 7.4 Å or more apart and hardly couple, so they would be paramagnetic at all but the lowest temperatures."]}, "run_times": {"this_property": ["HSE06 single point with band energies (18 atoms, 12 k-points, bands at 2 k-points, spin-polarised): 5.1 min on 16 vCPUs (Intel Xeon).", "HSE06 single point with band energies (18 atoms, 12 k-points, bands at 2 k-points, spin-polarised): 4.3 min on 32 vCPUs (Intel Xeon).", "PBEsol+U single point, 2 runs (18 atoms, 4 k-points, spin-polarised): 16 s each on 4 vCPUs (Intel Xeon).", "PBEsol+U search for the lowest filling of the orbitals (18 atoms, 4 k-points, spin-polarised, light settings): 23 s on 4 vCPUs (AMD EPYC).", "r²SCAN+rVV10 single point with independent-particle optics, 2 runs (18 atoms, 75 k-points, spin-polarised): 49 s (1 k-point for the optics, 57 empty bands) and 15 min (148 empty bands, k·p interpolation between the k-points) on 16 vCPUs.", "Together these used 8.0 vCPU-hours."]}}